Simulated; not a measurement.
{"formula": "K2HfH6", "space_group": "P-62m", "property": "point defect", "of": {"defect": "Sr on K's site"}, "method": {"name": "HSE06 supercell at one k-point, with the atoms held where r²SCAN left them after a search in PBEsol, and corrected for its size", "program": "VASP 6.6.1, with our DFT code for the band gap and the permittivities, and pydefect 0.10.1 for the correction"}, "notes": ["Charges from +1 to −1 were calculated, in a supercell of 81 atoms whose images lie 9.8 Å apart. There, at one mean-value k-point, away from Γ, VASP relaxed twelve defect structures with PBEsol, and then, with r²SCAN, the best at each charge that the defect held. A relaxation stops, often at its first step in the second functional, once it is predicted to gain under 4 meV more in the first or 8 meV in the second, and that gain is counted. One that runs out of steps may have up to 50 meV left. The size correction (after Kumagai and Oba) uses a static permittivity of 5.9 to 8.9 by axis.", "Only the nearest neighbours are listed, so longer bonds may be left out.", "The remaining notes are on the crystal's structure and ground state.", "The gap in r²SCAN is typically 20 to 30% too narrow, by our tests."], "caution": "Some of these results are doubtful; see the notes after them.", "structure": {"cell": {"a": 6.318, "c": 3.257}, "sites": [["K", "2c", "1/3", "2/3", 0], ["Hf", "1b", 0, 0, 0.5], ["H", "3f", 0.1972, 0, 0], ["H", "3g", 0.6916, 0, 0.5]], "relaxed_in": "r²SCAN", "starting_structure": "a guess, made by putting other elements into another crystal's structure, and relaxing or resizing it with learned potentials"}, "values": {"host_band_gap_eV": 4.88, "stable_charges": [1, 0], "further_charges_may_be_stable": true, "transition_levels": [{"charges": "+1/0", "above_valence_band_eV": null, "below_conduction_band_eV": null}]}, "ground_state": {"method": "r²SCAN", "program": "our DFT code", "energy_above_hull_meV_per_atom": 0, "magnetic_order": "none"}, "notes_on_the_results": {"notes": ["VASP then ran HSE06 on three of the defect's structures and on the perfect cell, with the atoms held. Those are the states that were stable in r²SCAN or might become so, and the hybrid hasn't tested any other charge. The valence-band top is the perfect cell's highest level, moved by r²SCAN's step from its k-point to the true top, and the gap of 4.9 eV is HSE06's by our DFT code. These values leave out spin–orbit coupling, which narrows the ground state's gap by 0.10 eV.", "As the Fermi level rises through the gap, the defect's charge goes from +1 to 0. (+1/0) isn't settled: at a charge of 0, the study in r²SCAN, with self-interaction taken out, traps its electron, and the hybrid binds it less than that study does, and by under 0.6 eV if at all, on a structure from that study. It isn't known whether the defect can turn negative.", "Counting from the valence-band top, the study from r²SCAN's energies, in the same gap, has (+1/0) at 3.94 eV. That study's energy at a charge of 0 isn't plain r²SCAN's, whose self-interaction tends to spread a carrier. The trapped electron's energy is taken from its orbital, as calculated in the same structure without that carrier. Not all of that study's levels are settled.", "At a charge of +1, it has 9 H at 2.54 Å, where K had 9 H at 2.64 to 2.73 Å.", "With self-interaction taken out, the study in r²SCAN traps an electron 0.95 eV from the conduction-band bottom, at a charge of 0. Methods can differ by half an eV or more on such a carrier, even on one structure.", "At a charge of −1 the extra electrons spread widely from each of the search's usual starting structures that settled in PBEsol, whose conduction band lies too low. So four distorted starting structures were relaxed again at a k-point where that band lies 0.22 eV higher. None gave a settled structure with those electrons localised in the gap. A DX centre isn't ruled out.", "These further numbers aren't settled. A state at a charge of 0 isn't counted, since a carrier is bound less than in r²SCAN with its self-interaction taken out. If it is counted, then by HSE06's own states, at +1 and 0, (+1/0) lies 0.59 eV below the conduction-band bottom. The energy of so spread an electron depends on the cell. At its one k-point, the perfect crystal's lowest empty level lies 0.05 eV above the conduction-band bottom, and the electron gains up to 0.13 eV by exchange with itself.", "No starting structure put a second electron into the first one's distortion, so a state with two may lie lower than any here, which would deepen its level or add one.", "HSE06 often makes so wide a gap too narrow, by a few tenths of an eV or, in the widest, by over 2 eV, so levels may lie further from one edge or both than is given, and one just inside the true gap may be missed."], "on_the_method": {"known_error": "Twenty donors' levels were 0.13 eV from measured ones on average, but the eight deeper than 0.1 eV were 0.3 off and the worst 1.2."}}, "run_times": {"this_property": ["Our DFT code, r²SCAN single point (9 atoms, 112 k-points): 7 s on 4 vCPUs (Intel Xeon).", "Our DFT code, HSE06 single point with band energies (9 atoms, 54 k-points, bands at 4 k-points): 17 s on 16 vCPUs (Intel Xeon).", "Our DFT code, r²SCAN single point with band energies (9 atoms, 225 k-points, bands at 4 k-points): 13 s on 4 vCPUs (Intel Xeon).", "Our DFT code, r²SCAN DFPT Γ-point phonons, permittivity and Born charges with their ground state (9 atoms, 112 k-points, further k-points of its own for the field's response): 12 s on 16 vCPUs (Intel Xeon).", "pydefect, finite-size charge corrections, 19 runs: 2 to 3 s each on 4 vCPUs, summing to 45 s.", "Its runs, timed or not, include those on the perfect crystal, and the semilocal search for the defect's structures."]}}